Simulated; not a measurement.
{"formula": "Sc2Zn3Al", "space_group": "P6_3/mmc", "property": "electric field gradients and quadrupole couplings", "method": {"name": "r²SCAN", "program": "dft", "known_error": "In our tests on 74 crystals, none a known magnet or with a U, 83 quadrupole couplings lay typically 10% from the measured ones, but small ones can be far off, and in four salts with nearly degenerate d orbitals Fe's Mössbauer splittings were mostly 1.6 to 3 times too large."}, "notes": ["The gradients are for atoms at rest. Vzz is the tensor's principal value of largest size. A coupling is the size of eQVzz/h, for the isotope's tabulated quadrupole moment Q (Stone, IAEA, INDC(NDS)-0833, 2021)."], "caution": "Some of these results are doubtful; see the notes after them.", "values": {"sites": {"Sc": {"Vzz_1e21_V_per_m2": 0.49, "asymmetry": 0.0, "isotope": "45Sc", "quadrupole_coupling_size_MHz": 2.62, "highest_NQR_line_MHz": 0.561}, "Zn": {"Vzz_1e21_V_per_m2": 2.82, "asymmetry": 0.04, "isotope": "67Zn", "quadrupole_coupling_size_MHz": 8.33, "highest_NQR_line_MHz": 2.5}, "Al": {"Vzz_1e21_V_per_m2": 1.06, "asymmetry": 0.0, "Vzz_axis": "along c", "isotope": "27Al", "quadrupole_coupling_size_MHz": 3.76, "highest_NQR_line_MHz": 1.13}}}, "structure": {"cell": {"a": 5.264, "c": 8.417}, "sites": [["Sc", "4f", "1/3", "2/3", 0.0624], ["Zn", "6h", 0.8268, 0.6536, 0.25], ["Al", "2a", 0, 0, 0]], "relaxed_in": "r²SCAN", "starting_structure": "a guess, made by putting other elements into another crystal's structure, and relaxing or resizing it with learned potentials"}, "ground_state": {"method": "r²SCAN", "program": "dft", "energy_above_hull_meV_per_atom": 9, "magnetic_order": "ferromagnetic", "kind_of_order_is_decided_in_this_method": false}, "notes_on_the_results": {"notes": ["The run for the nuclei lost most of the crystal's weak moments, so its values aren't those of the magnetic state.", "By Löwdin's projections, Al's p orbital along the axis of Vzz holds 1.10 electrons, and the two across it 1.14 each on average. These counts move charge from anions to cations, so they compare only between sites with like neighbours, and to about 0.03 electron. In our tests an imbalance of under 0.2 electron followed the gradient poorly.", "At Sc and Zn, a coarser mesh of k-points may change the gradient by up to a quarter, or by 0.04 × 10²¹ V/m² where it is small.", "The remaining notes are on the crystal's structure and ground state.", "Learned potentials relaxed some other structures of this formula and put them higher, and DFT didn't calculate them, so one may still be lower.", "The magnetic order is undecided, since the lowest states are too close to rank with confidence. DFT often gives a metal weak moments that the real one lacks, so this one's may not be real."]}, "run_times": {"this_property": ["r²SCAN single point with electric field gradients, 2 runs (12 atoms, spin-polarised): 23 s (600 k-points) and 43 s (1,152 k-points) on 16 vCPUs (AMD EPYC).", "r²SCAN single point (12 atoms, 600 k-points, spin-polarised): 24 s on 16 vCPUs (AMD EPYC).", "Together these used 24 vCPU-minutes."]}}